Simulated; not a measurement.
{"formula": "V2Ru3As2", "space_group": "R3m", "property": "magnetic moments under pressure", "method": {"name": "r²SCAN, from cells of slightly less and more volume with the shape and atoms relaxed, at 0 K", "program": "dft", "known_error": "In our tests of r²SCAN on three strongly magnetic metals, the net moment's fall with pressure was within 12% of the measured one in two of them, but three times too small in YFe₂, and in 29 crystals whose d ln m/d ln V was 1 or more, another meta-GGA found no magnetic order in half, and typically differed by a factor of two in the rest."}, "notes": ["The remaining notes are on the crystal's structure and ground state.", "r²SCAN can give a metal moments that are too large, or that the real one lacks, and can choose the wrong order."], "caution": "The crystal's structure or ground state is in some doubt; see the notes after the results.", "structure": {"cell": {"a": 4.161, "c": 20.42}, "sites": [["V", "3a", 0, 0, 0], ["V", "3a", 0, 0, 0.4849], ["Ru", "3a", 0, 0, 0.1227], ["Ru", "3a", 0, 0, 0.6136], ["Ru", "3a", 0, 0, 0.8701], ["As", "3a", 0, 0, 0.2537], ["As", "3a", 0, 0, 0.7371]], "relaxed_in": "r²SCAN", "starting_structure": "a calculated one from the Open Quantum Materials Database"}, "values": {"log_moment_slope_with_log_volume": 0.75, "hydrostatic_bulk_modulus_GPa": 205}, "ground_state": {"method": "r²SCAN", "program": "dft", "energy_above_hull_meV_per_atom": 93, "magnetic_order": "ferromagnetic", "kind_of_order_is_decided_in_this_method": false}, "notes_on_the_results": {"notes": ["With 2% less and more volume (steps of 0.02 in ln V), and the shape and atoms relaxed, in the same magnetic order, the pressure changes by +4.32 and −3.88 GPa, which is a bulk modulus of 205 GPa. Each 1% of volume changes a by 0.29% and c by 0.43%.", "The integral of the spin density's size, which is 0.42 μB per atom, changes by −1.65% when squeezed and by +1.35% when stretched, so d ln m/d ln V is 0.75. The net moment doesn't change.", "The remaining notes are on the crystal's structure and ground state.", "The magnetic order is undecided, since the lowest states are too close to rank with confidence."]}, "run_times": {"this_property": ["r²SCAN relaxation in a fixed cell, 5 runs (7 atoms, 864 k-points, spin-polarised): from 16 s (4 steps) to 58 s (6 steps) on 16 vCPUs, summing to 3.1 min."]}}